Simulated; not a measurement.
{"material": "amorphous SiO₂/largely crystalline HfO₂ with an oxide layer of 50% Ho and 50% Lu", "family": "dipole layers between amorphous silica and largely crystalline hafnia", "design": {"dopant": "Lu", "codopant": "Ho", "share": 50}, "added_cations_1e14_per_cm2": {"Ho": 3.63, "Lu": 3.63}, "method": "Learned potentials made this structure. NEP89 quenched the two films, and PET-MAD relaxed them, and then, with every mass set to 25 u, melted the middle of the stack at 5000 K, held it at 3200 K for 4.5 ps, cooled it to 1400 K in 9 ps and then to 100 K, and relaxed it. r²SCAN in our DFT code at 500 eV (PAW, Γ point, dipole correction) then relaxed it for up to 12 steps, towards 0.12 eV/Å. Atoms tagged 0 stayed where the potentials put them, and those tagged 2 moved as one body. The undoped stacks' and crystalline oxides' values were calculated beforehand in our DFT code, with the same PAW files. A threshold shift is the vacuum step of a blank, which is the same stack with a layer of HfO₂, less this stack's. The learned potential is poor for open 4f shells, so it melted Y in place of Ho, and only the DFT relaxation tells the two apart. There Ho is trivalent, with its 4f electrons held in the core, so their levels are left out of the gap.", "check_against_measurements": "This method missed its check: for six elements, differences between mean shifts were 0.32 V off, where 0.25 was allowed and predicting no change gives 0.44. That supports a large change's direction, and not its size. The other quantities are unchecked. No measured shift was compared for Ho. No measured shift was compared for Lu.", "limits": "There is no silicon channel, gate metal or fixed charge, and the layer was put at the interface by hand. The potentials have no explicit long-range electrostatics. PET-MAD's energies favour large dipoles more than r²SCAN's do, so it probably exaggerates differences between layers. The slab's free faces can set its gap. The melt's height is fixed by an assumed volume for each oxide, which the added thickness mostly repeats.", "note": "This is one small glass. Its step scatters from glass to glass by 0.6 to 1.2 V, depending on the layer, so only the mean of many is a prediction. A state's shares are as our DFT code divides it among the atoms, and another division would give other shares.", "caution": "Some of these results are doubtful; see the notes after them.", "zero_of_the_shifts": "The blank only adds HfO₂ to HfO₂, which should shift nothing, yet its vacuum step lies 0.26 ± 0.05 V from that of the stack with no layer, for an unknown cause. So the zero of these shifts is unsure by about that much, and those from the blank were mostly more negative than the measured ones. This layer's mean shift is negative from the blank and positive from the stack with no layer, so the calculation doesn't show which way it moves a threshold.", "threshold_shift_of_all_cells_V": {"mean": -0.219, "standard_error": 0.072, "cells": 128, "mean_from_the_stack_with_no_layer": 0.046}, "r2SCAN": {"vacuum_step_hafnia_less_silica_eV": -0.987, "slab_gap_eV": 4.043, "highest_filled_state_shares": {"O": 0.89, "Si": 0.0, "Hf": 0.01, "Lu": 0.08, "Ho": 0.02}, "lowest_empty_state_shares": {"O": 0.39, "Si": 0.0, "Hf": 0.61, "Lu": 0.0, "Ho": 0.0}, "threshold_shift_V": -0.693, "largest_force_left_eV_per_angstrom": 0.12, "dopants": {"Ho": {"effective_coordination_number": 4.55, "oxygen_bond_angstrom": 2.223, "share_of_its_oxygens_on_Si": 0.41, "share_of_its_oxygens_on_Hf": 0.53}, "Lu": {"effective_coordination_number": 5.01, "oxygen_bond_angstrom": 2.174, "share_of_its_oxygens_on_Si": 0.35, "share_of_its_oxygens_on_Hf": 0.47}}, "Si_O_Si_bridges": 43, "oxygens_on_one_Si": 10, "O_O_bonds": 0}, "structure_from_the_learned_potentials": {"cell_angstrom": [10.5, 10.5, 29.0], "elements": "O O Si O O Si O Si Si O O O Si O O O O O O O O O O Si O O O O O Si Si O Si Si O O O O Si O O O O Si Si O Si Si Si O O Si Si O Si O O O Si O O O Si O Si O O Si O O O Si O O Hf O O O Hf O Hf O O O O O O Hf O O Hf O O O O O Hf O Hf O Hf O Hf O Hf Hf O Hf Hf Hf O Hf O O Hf O O Hf O Hf O Hf O O O O O O O O Hf Hf O Hf O O O O Hf O Hf O O O O Lu O Ho O Ho Ho O O O Lu O O O Ho O O Lu Lu O", "tags": "10111001000001111011110001100110010111100010001010000010110100100001101012122121121112211211112112221122221222212121212211221221111211122221121211111111111111111111", "positions_angstrom": [[6.43, 6.905, 11.102], [4.267, 9.809, 8.896], [7.843, 9.152, 13.216], [7.125, 0.075, 13.575], [9.356, 9.039, 13.786], [1.011, 0.326, 6.849], [6.202, 9.382, 6.976], [4.439, 1.71, 10.92], [4.406, 6.244, 7.317], [1.91, 1.123, 5.747], [3.037, 5.492, 7.708], [6.726, 3.792, 5.288], [10.164, 8.204, 6.736], [1.227, 6.663, 9.978], [5.028, 1.273, 12.402], [2.104, 2.853, 14.396], [7.556, 1.99, 11.763], [7.624, 4.59, 7.706], [2.244, 9.004, 10.414], [4.764, 7.902, 13.095], [1.267, 0.486, 13.688], [3.138, 0.935, 10.349], [8.337, 10.475, 7.966], [10.288, 6.881, 9.277], [7.386, 8.302, 9.015], [1.878, 3.845, 9.487], [7.206, 7.888, 14.012], [5.408, 3.419, 7.57], [9.9, 5.67, 8.272], [2.308, 7.46, 10.895], [5.029, 6.76, 11.97], [10.489, 1.35, 7.554], [3.357, 1.663, 6.274], [2.114, 3.565, 11.067], [8.288, 2.269, 6.634], [1.18, 2.464, 11.84], [1.899, 4.872, 11.983], [2.804, 5.658, 14.331], [7.658, 7.787, 10.526], [9.252, 4.658, 5.784], [2.946, 2.609, 7.555], [0.332, 9.541, 6.123], [3.806, 6.821, 10.848], [2.288, 4.052, 7.883], [7.985, 3.82, 6.316], [8.599, 2.178, 9.27], [7.236, 2.365, 10.226], [4.647, 9.438, 7.355], [2.797, 10.137, 9.429], [0.233, 6.815, 6.101], [1.908, 10.267, 8.073], [6.268, 4.406, 8.559], [8.918, 1.454, 7.872], [4.84, 5.424, 5.952], [0.978, 2.049, 13.429], [10.433, 8.205, 8.35], [1.818, 7.399, 12.436], [6.713, 3.903, 10.018], [7.622, 9.087, 7.629], [9.104, 7.006, 10.404], [4.16, 0.255, 6.502], [5.475, 5.844, 8.526], [6.582, 1.485, 12.999], [4.175, 7.852, 7.108], [10.364, 5.351, 6.739], [8.543, 8.26, 6.576], [1.026, 4.237, 6.882], [1.696, 5.945, 13.183], [7.828, 9.012, 11.588], [4.233, 2.712, 5.358], [5.764, 1.615, 9.948], [5.255, 3.833, 5.973], [10.27, 4.288, 16.356], [6.85, 0.868, 23.652], [6.886, 2.708, 19.422], [6.853, 4.368, 23.662], [1.599, 0.866, 23.652], [4.782, 4.58, 15.84], [2.894, 9.608, 23.283], [8.148, 1.096, 19.406], [6.9, 5.953, 19.616], [9.62, 2.616, 21.893], [8.103, 3.227, 17.607], [2.617, 3.019, 17.349], [5.723, 0.939, 20.07], [9.292, 7.868, 23.704], [6.898, 6.114, 21.7], [4.363, 4.411, 17.828], [5.671, 6.039, 18.027], [6.895, 9.618, 21.695], [1.984, 6.118, 19.586], [0.486, 0.768, 20.063], [4.705, 7.877, 16.033], [8.593, 9.322, 18.577], [6.899, 2.624, 21.698], [0.224, 2.599, 18.302], [9.613, 4.462, 18.446], [1.647, 6.112, 21.7], [2.897, 2.612, 23.286], [6.851, 7.869, 23.653], [6.889, 9.851, 19.574], [0.591, 6.085, 18.086], [8.146, 9.614, 23.278], [4.367, 9.61, 21.893], [0.233, 0.866, 22.178], [8.147, 2.614, 23.282], [5.65, 4.368, 20.014], [8.147, 6.115, 23.285], [2.896, 6.11, 23.288], [0.232, 7.865, 22.179], [4.04, 7.862, 23.71], [0.933, 2.714, 16.186], [4.045, 4.36, 23.712], [0.487, 4.422, 20.054], [5.481, 7.862, 22.182], [3.15, 7.805, 19.788], [4.369, 6.112, 21.899], [9.839, 0.65, 18.423], [1.598, 7.862, 23.655], [0.236, 4.365, 22.183], [0.61, 9.556, 18.073], [2.04, 9.595, 19.527], [9.291, 0.862, 23.704], [9.618, 9.616, 21.887], [5.768, 9.649, 17.973], [4.039, 0.857, 23.706], [1.649, 2.622, 21.699], [3.197, 9.404, 17.863], [8.524, 6.352, 18.462], [0.514, 7.831, 20.029], [4.549, 7.913, 18.07], [5.486, 4.364, 22.186], [6.024, 7.883, 19.932], [1.863, 2.682, 19.545], [10.042, 7.766, 16.253], [4.372, 2.615, 21.899], [1.645, 9.613, 21.696], [9.295, 4.363, 23.706], [5.481, 0.862, 22.18], [8.185, 4.289, 19.892], [9.9, 7.836, 18.273], [1.602, 4.365, 23.661], [2.915, 0.989, 19.365], [9.619, 6.115, 21.896], [10.333, 0.986, 16.418], [5.688, 6.445, 14.823], [6.479, 2.617, 14.129], [1.64, 6.556, 16.051], [5.418, 2.684, 17.992], [3.807, 9.342, 14.607], [8.238, 3.426, 15.406], [0.309, 5.974, 14.001], [1.95, 8.513, 15.246], [4.103, 0.693, 15.56], [0.313, 9.773, 15.124], [7.644, 5.43, 15.123], [10.133, 2.552, 14.23], [3.04, 4.343, 19.556], [4.208, 3.628, 14.049], [3.726, 3.158, 11.286], [3.116, 6.227, 17.723], [4.324, 0.796, 17.602], [9.041, 6.902, 14.628], [5.152, 5.391, 12.886]]}, "structure_after_r2SCAN": {"cell_angstrom": [10.5, 10.5, 29.0], "elements": "O O Si O O Si O Si Si O O O Si O O O O O O O O O O Si O O O O O Si Si O Si Si O O O O Si O O O O Si Si O Si Si Si O O Si Si O Si O O O Si O O O Si O Si O O Si O O O Si O O Hf O O O Hf O Hf O O O O O O Hf O O Hf O O O O O Hf O Hf O Hf O Hf O Hf Hf O Hf Hf Hf O Hf O O Hf O O Hf O Hf O Hf O O O O O O O O Hf Hf O Hf O O O O Hf O Hf O O O O Lu O Ho O Ho Ho O O O Lu O O O Ho O O Lu Lu O", "tags": "10111001000001111011110001100110010111100010001010000010110100100001101012122121121112211211112112221122221222212121212211221221111211122221121211111111111111111111", "positions_angstrom": [[6.49, 6.925, 11.05], [4.267, 9.809, 8.896], [7.928, 9.264, 13.121], [7.091, 0.109, 13.531], [9.436, 9.239, 13.701], [1.011, 0.326, 6.849], [6.202, 9.382, 6.976], [4.472, 1.728, 10.86], [4.406, 6.244, 7.317], [1.91, 1.123, 5.747], [3.037, 5.492, 7.708], [6.726, 3.792, 5.288], [10.164, 8.204, 6.736], [1.246, 6.657, 9.933], [5.058, 1.357, 12.36], [2.217, 2.936, 14.161], [7.592, 1.985, 11.723], [7.624, 4.59, 7.706], [2.227, 9.014, 10.376], [4.826, 7.995, 12.926], [1.331, 0.582, 13.488], [3.164, 0.93, 10.352], [8.337, 10.475, 7.966], [10.288, 6.881, 9.277], [7.386, 8.302, 9.015], [1.851, 3.872, 9.437], [7.331, 7.948, 13.837], [5.408, 3.419, 7.57], [9.9, 5.67, 8.272], [2.348, 7.466, 10.814], [5.059, 6.81, 11.85], [10.489, 1.35, 7.554], [3.357, 1.663, 6.274], [2.179, 3.596, 10.979], [8.288, 2.269, 6.634], [1.2, 2.51, 11.666], [2.017, 4.9, 11.887], [2.872, 5.671, 14.248], [7.703, 7.827, 10.514], [9.252, 4.658, 5.784], [2.946, 2.609, 7.555], [0.332, 9.541, 6.123], [3.856, 6.862, 10.707], [2.288, 4.052, 7.883], [7.985, 3.82, 6.316], [8.599, 2.178, 9.27], [7.246, 2.36, 10.201], [4.647, 9.438, 7.355], [2.799, 10.148, 9.424], [0.233, 6.815, 6.101], [1.908, 10.267, 8.073], [6.268, 4.406, 8.559], [8.918, 1.454, 7.872], [4.84, 5.424, 5.952], [1.047, 2.136, 13.254], [10.433, 8.205, 8.35], [1.924, 7.41, 12.363], [6.707, 3.896, 10.015], [7.622, 9.087, 7.629], [9.133, 7.024, 10.418], [4.16, 0.255, 6.502], [5.475, 5.844, 8.526], [6.608, 1.542, 12.964], [4.175, 7.852, 7.108], [10.364, 5.351, 6.739], [8.543, 8.26, 6.576], [1.026, 4.237, 6.882], [1.788, 5.953, 13.08], [7.889, 9.109, 11.497], [4.233, 2.712, 5.358], [5.795, 1.592, 9.896], [5.255, 3.833, 5.973], [10.422, 4.521, 16.116], [7.131, 1.138, 23.345], [7.135, 2.953, 19.128], [7.134, 4.638, 23.355], [1.88, 1.136, 23.346], [4.967, 4.73, 15.636], [3.175, 9.879, 22.977], [8.393, 1.337, 19.156], [7.142, 6.219, 19.306], [9.901, 2.886, 21.586], [8.33, 3.41, 17.371], [2.8, 3.302, 17.094], [5.973, 1.198, 19.768], [9.572, 8.138, 23.398], [7.179, 6.385, 21.394], [4.608, 4.663, 17.619], [5.922, 6.302, 17.706], [7.176, 9.888, 21.388], [2.244, 6.382, 19.304], [0.751, 1.0, 19.761], [4.948, 8.112, 15.782], [8.836, 9.572, 18.294], [7.18, 2.894, 21.392], [0.438, 2.842, 18.048], [9.847, 4.712, 18.186], [1.928, 6.382, 21.394], [3.178, 2.882, 22.979], [7.132, 8.139, 23.347], [7.133, 10.115, 19.275], [0.828, 6.328, 17.83], [8.427, 9.885, 22.972], [4.648, 9.881, 21.586], [0.514, 1.136, 21.872], [8.428, 2.884, 22.976], [5.893, 4.639, 19.691], [8.428, 6.385, 22.979], [3.176, 6.38, 22.981], [0.513, 8.135, 21.873], [4.321, 8.132, 23.404], [1.093, 2.961, 15.953], [4.326, 4.63, 23.406], [0.742, 4.682, 19.759], [5.762, 8.132, 21.876], [3.405, 8.082, 19.498], [4.65, 6.382, 21.593], [10.063, 0.891, 18.16], [1.88, 8.132, 23.349], [0.517, 4.635, 21.876], [0.848, 9.796, 17.732], [2.286, 9.863, 19.214], [9.572, 1.132, 23.397], [9.899, 9.886, 21.58], [6.015, 9.922, 17.669], [4.32, 1.127, 23.399], [1.93, 2.892, 21.392], [3.444, 9.669, 17.558], [8.764, 6.609, 18.177], [0.779, 8.108, 19.734], [4.8, 8.181, 17.803], [5.767, 4.634, 21.88], [6.271, 8.145, 19.627], [2.113, 2.943, 19.239], [10.282, 7.936, 16.013], [4.653, 2.885, 21.592], [1.926, 9.883, 21.39], [9.576, 4.633, 23.399], [5.762, 1.132, 21.874], [8.418, 4.556, 19.608], [10.141, 8.084, 18.02], [1.883, 4.635, 23.354], [3.163, 1.253, 19.058], [9.9, 6.385, 21.59], [10.505, 1.23, 16.173], [5.83, 6.532, 14.657], [6.584, 2.72, 14.044], [1.85, 6.768, 15.847], [5.642, 2.926, 17.723], [4.033, 9.522, 14.406], [8.398, 3.565, 15.194], [0.383, 6.019, 13.835], [2.198, 8.7, 15.049], [4.312, 0.974, 15.244], [0.499, 9.908, 15.013], [7.796, 5.537, 14.918], [10.231, 2.726, 14.03], [3.287, 4.604, 19.309], [4.326, 3.669, 13.958], [3.79, 3.197, 11.144], [3.358, 6.486, 17.465], [4.565, 1.055, 17.293], [9.191, 7.021, 14.468], [5.174, 5.449, 12.769]]}, "notes_on_the_results": {"known_limit": "Where our DFT code holds a lanthanide's 4f shell in the core, it uses pslibrary's PAW files with an added f projector. That projector was set by agreement with VASP, so a repeat in VASP isn't wholly independent. "}, "run_times": ["melt and quench of 2 cells with the learned potential PET-MAD, 64 runs (164 atoms): 3,390 to 8,119 s each on 4 vCPUs (AMD EPYC).", "r²SCAN relaxation in our DFT code, 128 runs (164 atoms): 139 to 1,400 s each on 16 vCPUs (AMD EPYC, Intel Xeon).", "HSE06 single point in our DFT code, 4 runs (164 atoms): 642 to 1,086 s each on 16 vCPUs (AMD EPYC, Intel Xeon)."]}